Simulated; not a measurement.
{"formula": "YPd3S4", "space_group": "Pm-3n", "property": "pair of antisites", "of": {"defect": "Pd and Y on each other's sites", "ends_as": "another defect, in which an exchanged atom lies far from the site that it was given", "charge": 0}, "method": {"name": "r²SCAN supercell, relaxed in a fixed cell", "program": "dft", "known_error": "It wasn't checked against measurement; in our tests larger cells changed it by up to 0.52 eV, and may change it by more where the two atoms aren't neighbours or leave their sites."}, "notes": ["Two nearby atoms of unlike elements, from among Pd and Y, were exchanged in a supercell of 48 atoms that repeats every 9.4 Å, and all atoms were relaxed in the fixed cell."], "values": {"energy_to_exchange_two_nearby_atoms_eV": 2.47}, "structure": {"cell": {"a": 6.672}, "sites": [["Y", "2a", 0, 0, 0], ["Pd", "6c", 0.25, 0, 0.5], ["S", "8e", 0.25, 0.25, 0.25]], "relaxed_in": "r²SCAN", "starting_structure": "a calculated one from the Materials Project"}, "ground_state": {"method": "r²SCAN", "program": "dft", "energy_above_hull_meV_per_atom": 4, "magnetic_order": "none"}, "notes_on_the_results": {"notes": ["The pair is Pd–Y (3.73 Å), whose exchange takes 2.47 eV.", "The exchanged Pd ends 1.3 Å from the site that it was given, so the energy is that of what the swap turns into, and not of a plain pair of antisites. The distances that shorten by 0.4 Å or more, to under 3.6 Å, are 1 Pd–Y from 3.34 to 2.76 Å, 4 Pd–S from 2.89 to 2.40 Å, 2 Pd–Pd from 3.73 to 2.79 Å, 1 Pd–Pd from 3.34 to 2.91 Å, 2 S–Y from 4.09 to 3.15 Å, 2 S–Y from 4.09 to 3.44 Å and 1 more, which may include new bonds. In all, 1 Pd and 1 Y move by 1.1 to 1.3 Å.", "A learned potential (PET-OMat) gave DFT its first guess. It also pushed the atoms around this pair to look for other minima, and the lowest that it reached in that way led DFT to a higher form. Also relaxed: the same pair from a pushed guess, 0.04 eV higher."]}, "run_times": {"this_property": ["The learned potential PET-OMat, relaxations of a supercell with an antisite pair (48 atoms, 1 defect position): 34 s on 16 vCPUs (Intel Xeon).", "r²SCAN relaxation in a fixed cell, 3 runs (48 atoms, 18 k-points): from 44 s to 55 s (both of those: 5 steps) on 16 vCPUs (AMD EPYC), summing to 2.5 min.", "r²SCAN single point, 6 runs (48 atoms): from 56 s (18 k-points, spin-polarised) to 4.5 min (144 k-points) on 16 vCPUs, summing to 12 min.", "r²SCAN single point, 2 runs (16 atoms): 9 s (54 k-points) and 20 s (432 k-points) on 4 vCPUs (AMD EPYC).", "Together these used 4.0 vCPU-hours.", "Its runs, timed or not, include those on the perfect crystal."]}}